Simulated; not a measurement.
{"fragment": "SiCl2OH", "formula": "SiHOCl2", "face": "tetragonal WSi₂(112)", "about": "Part of a network of reactions for the thermal atomic layer deposition of WSi2 on itself. The slab was cut from the crystal at rev-vdW-DF2's lattice (a = 3.226, c = 7.858 Å), and is 8.4 Å thick, with its lowest 57% of atoms held and Si outermost. In rev-vdW-DF2 it had the lowest surface energy of 19 endings of 9 low-index faces that aren't polar, each in its smallest cell, at chemical potentials midway between those of the film's equilibria with its two neighbouring solids. In rev-vdW-DF2's tests of this slab with Cl, CO and an adatom, a finer k-mesh than the energies' moved an energy of adsorption by up to 0.005 eV (0.3%), a wider cell (where the site was the same) by 0.04 eV (2.4%), and more held layers by 0.09 eV (5.5%), where the percentages are of those energies' mean size. Its outer atoms shift off their symmetric places, in patterns that lie within 0.02 eV a cell of one another. The film is taken to be this form of the crystal, though it may grow in another, or be amorphous.", "method": "Plane-wave PAW DFT. rev-vdW-DF2 made the structures and vibrations, from starts that learned potentials proposed, and r²SCAN+rVV10, optB88-vdW and RPBE are single points on those structures. optB88-vdW is close kin to rev-vdW-DF2, so their agreement shows little, and RPBE has no dispersion, so it binds large fragments too weakly. A star marks what is adsorbed. Each fragment is alone in its cell on a clean face, where a film that grows is crowded and rough. Energies are electronic, with no zero-point energy unless they say so. The slab is W24Si60, with its lowest 48 atoms held, in a cell of 1.24 nm² by 25 Å, with a dipole correction. Its k-mesh is 2×2 shifted for structures and 3×3 for energies, which are extrapolated from a Gaussian smearing of 0.2 eV. Each energy had a search for lower electronic states. rev-vdW-DF2's also tested for a magnet, and the other methods have spin only where it found one. Free molecules and solids were relaxed in rev-vdW-DF2 too, in cells and meshes of their own, and each method has one cutoff for them and the slab. Atoms count as bonded within 1.22 times the sum of their covalent radii plus 0.1 Å, and hollows of different stacking aren't told apart. Wavenumbers are with the slab held still, so by the reduced mass the stretch of a bond to one of its atoms is too low, by up to about half where that atom is much the lighter.", "search": "The learned potential PET-MAD relaxed 112 starts, which were made by docking it at random sites. It then tried 64 changes to the lowest. Another learned potential relaxed 144 more starts. DFT relaxed 5 of the proposed structures.", "known_errors": ["Against 9 binding energies of H, O and small molecules on Ru, Rh and Ir, derived from measurements, the mean absolute error was 0.33 eV (29% of the mean size) in rev-vdW-DF2, 0.49 (43%) in r²SCAN+rVV10, 0.33 (29%) in optB88-vdW and 0.29 (25%) in RPBE. In rev-vdW-DF2, all of them were too strong. RPBE's error is mostly that of NH₃ and two alkanes, which it binds too weakly or not at all. In rev-vdW-DF2, 7 differences between them of over 0.2 eV (0.61 on average) were 25% off, and 100% had the right sign. So rev-vdW-DF2 missed our pass mark (0.2 eV and 25%, with differences under 50% off and 85% right in sign). Trends between faces are barely tested. No measured case had a halogen, a precursor or a large ligand, or was on Mo or a compound.", "A random 75 early fragments were searched again, about three times as hard and from another seed. In rev-vdW-DF2 that found a state over 0.1 eV lower (3% of a mean formation energy) in 6 of them, by at most 0.8 eV. The larger ones among them had had about 50 to 65 starts on PET-MAD, where later ones have 112."], "first_starts_that_became_something_else_on_PET-MAD": {"SiClOH* + Cl*": 21, "SiCl2* + OH*": 2, "SiOH* + 2 Cl*": 2}, "formation_energy_eV": {"reaction": "H2O(g) + SiH4(g) + 2 HCl(g) → SiCl2OH* + 3.5 H2(g)", "rev-vdW-DF2": -3.61, "r²SCAN+rVV10": -3.86, "optB88-vdW": -3.66, "RPBE": -2.35, "range": "1.51 eV, 45% of their mean size (0.25 eV without RPBE)", "signs": "agree"}, "in_rev-vdW-DF2": {"bonded": "O to 1 Si; Si to 1 Si and 1 W", "bonds_to_the_slab_Å": {"O1–Si(s)": [1.83], "Si3–W(s)": [2.5], "Si3–Si(s)": [2.67]}, "own_bonds_Å": {"O1–H2": 0.98, "O1–Si3": 1.83, "Si3–Cl4": 2.1, "Si3–Cl5": 2.1}, "bader_charge_e": -0.57, "bader_charges_e": {"O1": -1.47, "H2": 0.61, "Si3": 1.77, "Cl4": -0.75, "Cl5": -0.73}, "work_function_eV": {"clean": 4.63, "with_it": 4.45}, "d_band_centre_of_the_bonded_atoms_when_clean_eV": -0.31, "largest_move_of_a_slab_atom_Å": 0.31, "poses_and_their_eV_above_it_on_the_structures_mesh": [["O to 1 Si; Si to 1 Si and 1 W", 0.0], ["O to 1 Si; Si to 2 Si and 1 W", 0.0], ["Si to 1 Si", 0.05]], "structure_Å": "O1 0.00 0.00 1.70; H2 -0.66 -0.15 2.41; Si3 0.94 1.55 1.42; Cl4 -0.31 2.82 2.52; Cl5 2.51 1.23 2.78; Si(s) -0.20 -0.34 -0.08; W(s) 1.17 1.56 -1.07"}, "doubts": ["Some of these results are doubtful; see the notes after them."], "notes_on_the_results": {"doubts": ["In DFT 1 of its 5 starts didn't stay whole, and the lowest of those became SiCl2* + OH*, so this minimum may be a high and short-lived one, whose energy is no guide to how strongly the face binds it."]}, "run_times": ["a search for a fragment's poses with the learned potential PET-MAD (89 atoms): 620 s on 16 vCPUs (AMD EPYC).", "relaxations with a learned potential, and not DFT (89 atoms): 25 s on one shared H100.", "rev-vdW-DF2 relaxation of a slab, 6 runs (84 to 89 atoms): 26 to 263 s each on 16 vCPUs (AMD EPYC).", "rev-vdW-DF2 single point on a slab, with a search for lower electronic states, 4 runs (84 to 89 atoms): 16 to 302 s each on 16 vCPUs (AMD EPYC).", "r²SCAN+rVV10 single point on a slab, with a search for lower electronic states, 2 runs (84 to 89 atoms): 82 to 150 s each on 16 vCPUs (AMD EPYC).", "optB88-vdW single point on a slab, with a search for lower electronic states, 2 runs (84 to 89 atoms): 29 to 53 s each on 16 vCPUs (AMD EPYC).", "RPBE single point on a slab, with a search for lower electronic states, 2 runs (84 to 89 atoms): 19 to 47 s each on 16 vCPUs (AMD EPYC).", "rev-vdW-DF2 force constants of an adsorbate by finite differences in the DFT code (89 atoms): 490 s on 16 vCPUs (AMD EPYC)."]}